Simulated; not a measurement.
{"formula": "Ba5Co5O14", "space_group": "C2", "property": "surface energy and band edges", "of": {"face": "(0 0 1)", "terminations": ["O, with half a plane of Ba at 0.08 Å and Co at 1.73 Å beneath it as cut", "O, with half a plane of Ba at 0.08 Å and Co at 1.73 Å beneath it as cut"]}, "method": {"name": "r²SCAN+U (U = 2.3 eV on Co) on a slab", "program": "dft"}, "notes": ["The cut isn't flat, but goes round some atoms.", "The slab's two sides end in the same planes, but their atoms may lie differently, so its energy and stress are their means, and any pair of numbers has one for each.", "In the slab, the orbitals that have a U started from the crystal's own filling. The free atoms were slightly shaken. The outer ions' other fillings weren't searched, and one may lie lower.", "The slab is bare and stoichiometric. A learned potential (PET-OMat) chose its cut and starting positions, from which r²SCAN+U relaxed it, with its middle held.", "The remaining notes are on the crystal's structure and ground state.", "In our tests on oxides, the gap in r²SCAN with a U missed measured ones by 0.5 eV on average, and was about as often too wide as too narrow.", "r²SCAN+U can choose the wrong magnetic order, or give one to a crystal that really has none.", "With a U, an order of the d orbitals can distort a crystal far more than it really does."], "caution": "Some of these results are doubtful; see the notes after them.", "structure": {"cell": {"a": 9.828, "b": 5.663, "c": 11.868, "beta": 90.02}, "sites": [["Ba", "2a", 0, 0, 0], ["Ba", "4c", 0.1661, 0.4843, 0.7713], ["Ba", "4c", 0.1678, 0.4814, 0.4195], ["Co", "2b", 0, 0.9814, 0.5], ["Co", "4c", 0.0025, 0.9827, 0.2916], ["Co", "4c", 0.1672, 0.4839, 0.1388], ["O", "4c", 0.0712, 0.2004, 0.6009], ["O", "4c", 0.0707, 0.763, 0.6019], ["O", "4c", 0.0798, 0.2315, 0.1981], ["O", "4c", 0.08, 0.7446, 0.191], ["O", "4c", 0.1485, 0.981, 0.3967], ["O", "4c", 0.1643, 0.9862, 0.8011], ["O", "4c", 0.168, 0.4636, 0.9928]], "relaxed_in": "r²SCAN+U (U = 2.3 eV on Co)", "starting_structure": "a calculated one from the Materials Project", "slab": {"atoms": 48, "thickness_A": 11.9, "surface_cell": {"a": 5.67, "b": 9.81, "gamma": 89.9}}}, "values": {"mean_surface_energy_J_per_m2": null, "ionisation_energy_eV": null, "electron_affinity_eV": null}, "ground_state": {"method": "r²SCAN+U", "program": "dft", "energy_above_hull_meV_per_atom": 2, "magnetic_order": "ferrimagnetic", "kind_of_order_is_decided_in_this_method": false}, "notes_on_the_results": {"notes": ["The slab, or the cell that it's set against, may not have kept the crystal's state of spins and orbitals. So its figures are unreliable, and none is given as a value.", "The cut breaks 25.2 Ba–O (2.63 to 3.27 Å) bonds per nm², besides 3.6 Ba–O (3.46 Å) contacts, for the two new faces together.", "The remaining notes are on the crystal's structure and ground state.", "The crystal's relaxation began in space group P-3m1 with 24 atoms in the primitive cell, and didn't keep that symmetry.", "The magnetic order is undecided, since the lowest states are too close to rank with confidence."], "on_the_method": {"known_error": "None applies, since it gives no value."}}, "run_times": {"this_property": ["The learned potential PET-OMat, first guess at the structure, which DFT may not use (24 atoms): 17 s on 4 vCPUs (AMD EPYC).", "The learned potential PET-OMat, screening and relaxations of candidate slabs, 3 runs (at most 96 atoms): from 1.8 min (1 face) to 4.5 min (15 faces) on 16 vCPUs, summing to 8.9 min.", "r²SCAN+U relaxation in a fixed cell, 6 runs (spin-polarised): from 58 s (24 atoms, 40 k-points, 6 steps) to 13 min (120 atoms, 8 k-points, cell with vacuum, 7 steps) on 16 vCPUs (AMD EPYC), summing to 30 min.", "r²SCAN+U single point, 9 runs (spin-polarised): from 24 s (24 atoms, 40 k-points) to 10 min (120 atoms, 15 k-points, cell with vacuum) on 16 vCPUs (AMD EPYC), summing to 26 min.", "r²SCAN+U single point with band energies (120 atoms, 15 k-points, bands at 22 k-points, spin-polarised, cell with vacuum): 17 min on 16 vCPUs (AMD EPYC).", "r²SCAN+U single point with band energies (24 atoms, 30 k-points, bands at 1 k-point, spin-polarised): 43 s on 4 vCPUs (AMD EPYC).", "HSE06 single point with band energies (24 atoms, 30 k-points, bands at 1 k-point, spin-polarised): 2.1 min on 16 vCPUs (AMD EPYC).", "HSE06 single point, with its SCF unconverged, 2 runs (72 atoms, 6 k-points, spin-polarised, cell with vacuum): 12 to 18 min each on 32 vCPUs (AMD EPYC).", "r²SCAN+U single point, with its SCF unconverged, 2 runs (120 atoms, 8 k-points, spin-polarised, cell with vacuum): 47 to 72 min each on 32 vCPUs (AMD EPYC).", "r²SCAN+U single point, out of memory (120 atoms, 8 k-points, spin-polarised, cell with vacuum): 14 s on 32 vCPUs (AMD EPYC).", "Together these used 102 vCPU-hours.", "These runs were for 3 cuts of its faces together."]}}